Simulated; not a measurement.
{"formula": "Ba4Ge3S9Cl2", "space_group": "P6_3", "property": "the gap in a hybrid whose exact exchange follows the crystal's screening at every distance", "method": {"name": "a range-separated dielectric-dependent hybrid, starting from the crystal as relaxed in r²SCAN+rVV10", "program": "dft", "run_in": "DD-RSH-CAM with spin–orbit coupling", "in_general": "DD-RSH-CAM (Chen et al., 2018, Phys. Rev. Materials 2, 073803) has full exact exchange at short range, and at long range a share 1/ε∞, by r²SCAN. Elements beyond Ni bring spin–orbit coupling, except beside some lanthanides. Zero-point motion is omitted. On 37 semiconductors without O or Cu, at measured cells, its mean error was 0.16 eV, and plain HSE06's 0.22. Many oxides' gaps are 0.5 to 1 eV too wide. The DFT code gives the permittivity, the screening and the levels. Our own scripts fit the range, and find the band edges, taking levels between the k-mesh's points from a like hybrid of shorter range."}, "values": {"band_gap_by_DD-RSH-CAM_in_eV": 4.72, "excess_of_the_least_direct_gap_over_the_band_gap_by_DD-RSH-CAM_in_eV": 0.04, "electronic_permittivity_by_r²SCAN": 4.34, "inverse_range_of_the_screening_in_Å⁻¹": 1.23}, "structure": {"cell": {"a": 9.787, "c": 12.058}, "sites": [["Ba", "2b", "1/3", "2/3", 0], ["Ba", "6c", 0.076, 0.3294, 0.6836], ["Ge", "6c", 0.1154, 0.4459, 0.3524], ["S", "6c", 0.0707, 0.7535, 0.9393], ["S", "6c", 0.0863, 0.4241, 0.1738], ["S", "6c", 0.1147, 0.6635, 0.4164], ["Cl", "2a", 0, 0, 0.2196], ["Cl", "2b", "1/3", "2/3", 0.7411]], "relaxed_in": "r²SCAN+rVV10", "starting_structure": "a measured one from the Crystallography Open Database"}, "notes_on_the_results": {"notes": ["The DFT code calculated the crystal as relaxed in r²SCAN+rVV10, with no atom moved, and made its orbitals self-consistent in the dielectric-dependent hybrid DD-RSH-CAM. Here its share of exact exchange falls from 100% at short range to 23.0% at long range, and the rest is PBE's. The share is half way down when two electrons are 0.39 Å apart.", "The share at long range is the inverse of the electronic permittivity, which by perturbation theory in r²SCAN is 4.34, the mean of the principal values 4.34, 4.34 and 4.34.", "The inverse range, μ = 1.23 Å⁻¹, is fitted to the screening, as calculated at 2256 wavevectors in the random-phase approximation on r²SCAN's bands.", "Band gap in DD-RSH-CAM, with spin–orbit coupling: 4.72 eV, indirect, from a point near k = (0.33, 0.21, 0) to Γ. The least direct gap is 4.76 eV, at Γ. Without the coupling the band gap is 4.74 eV. Here k is in the reciprocal axes of the conventional cell."]}, "run_times": {"this_calculation": ["r²SCAN DFPT permittivity and Born charges with their ground state (36 atoms, 18 k-points, further k-points of its own for the field's response): 82 s on 16 vCPUs (AMD EPYC).", "RPA@r²SCAN dielectric matrix at one q-point with its ground state (36 atoms, 1 k-point, 4,172 empty bands, 100 eV screening cutoff): 3.7 min on 16 vCPUs (AMD EPYC).", "DD-RSH-CAM single point (36 atoms, 2×2×2 k-mesh): 80 s on 32 vCPUs (AMD EPYC).", "DD-RSH-CAM's screened stand-in single point with band energies (36 atoms, 2×2×2 k-mesh, bands at 2 k-points): 3.3 min on 32 vCPUs (AMD EPYC).", "r²SCAN+SOC single point with band energies (36 atoms, 2×2×2 k-mesh, with a search for the band edges over many further k-points): 37 s on 16 vCPUs (AMD EPYC).", "DD-RSH-CAM+SOC single point (36 atoms, 2×2×2 k-mesh): 20 min on 32 vCPUs (AMD EPYC).", "DD-RSH-CAM's screened stand-in+SOC single point with band energies (36 atoms, 2×2×2 k-mesh, bands at 1 k-point): 20 min on 32 vCPUs (AMD EPYC).", "Together these used 26 vCPU-hours."]}}